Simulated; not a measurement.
{"formula": "CaSn2O3", "space_group": "Pnma", "property": "electric field gradients and quadrupole couplings", "method": {"name": "r²SCAN+rVV10", "program": "dft", "known_error": "In our tests on 74 crystals, 83 quadrupole couplings of various elements lay typically 10% from the measured ones, and within 25% four times in five, though small ones can be far off."}, "notes": ["The gradients are for atoms at rest. Vzz is the tensor's principal value of largest size. A coupling is the size of eQVzz/h, for the isotope's tabulated quadrupole moment Q (Stone, IAEA, INDC(NDS)-0833, 2021). A site's number counts its element's sites in the structure's order.", "Spin–orbit coupling is left out, which can move the gradients at and beside Sn. In our tests it moved some heavy elements' by next to nothing, and Bi's in Bi₂Se₃ by over half.", "The remaining notes are on the crystal's structure and ground state.", "The gap in r²SCAN+rVV10 is typically 20 to 30% too narrow, by our tests."], "structure": {"cell": {"a": 5.722, "b": 13.943, "c": 5.387}, "sites": [["Ca", "4c", 0.2269, 0.25, 0.0368], ["Sn", "8d", 0.2339, 0.6029, 0.0032], ["O", "4c", 0.3175, 0.25, 0.6193], ["O", "8d", 0.0074, 0.6429, 0.7196]], "relaxed_in": "r²SCAN+rVV10", "starting_structure": "a calculated one from the Open Quantum Materials Database"}, "values": {"sites": {"Ca": {"Vzz_1e21_V_per_m2": 2.8, "asymmetry": 0.22, "isotope": "43Ca", "quadrupole_coupling_size_MHz": 2.76, "highest_NQR_line_MHz": 0.588}, "Sn": {"Vzz_1e21_V_per_m2": -27.0, "asymmetry": 0.31}, "O1": {"Vzz_1e21_V_per_m2": 8.2, "asymmetry": 0.28, "Vzz_axis": "along b", "isotope": "17O", "quadrupole_coupling_size_MHz": 5.08, "highest_NQR_line_MHz": 1.5}, "O2": {"Vzz_1e21_V_per_m2": 7.73, "asymmetry": 0.2, "Vzz_axis": "at 20° to its shortest bond (to Sn)", "isotope": "17O", "quadrupole_coupling_size_MHz": 4.79, "highest_NQR_line_MHz": 1.42}}}, "ground_state": {"method": "r²SCAN+rVV10", "program": "dft", "energy_above_hull_meV_per_atom": 114, "magnetic_order": "none"}, "notes_on_the_results": {"notes": ["By Löwdin's projections, O1's p orbital along the axis of Vzz holds 1.53 electrons, and the two across it 1.76 each on average; O2's p orbital along the axis of Vzz holds 1.54 electrons, and the two across it 1.76 each on average. These counts move charge from anions to cations, so they compare only between sites with like neighbours, and to about 0.03 electron. In our tests such counts followed large changes of a gradient, but not always those of about 10%."]}, "run_times": {"this_property": ["r²SCAN+rVV10 single point with electric field gradients (24 atoms, 100 k-points): 12 s on 16 vCPUs (AMD EPYC).", "r²SCAN+rVV10 single point (24 atoms, 100 k-points): 16 s on 16 vCPUs (AMD EPYC).", "Together these used 7.5 vCPU-minutes."]}}